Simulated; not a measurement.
{"property": "binding of a point defect to a dislocation", "host": "Si", "host_structure": "diamond-cubic", "dislocation": "perfect 60° dislocation", "burgers_vector": "1/2⟨110⟩, 3.85 Å long", "line": "⟨110⟩", "glide_plane": "{111}", "form": "glide set, with a 5/7 ring and its core atoms paired along the line (rings as seen along the line)", "defect": "Au in place of Si", "series": ["Substitutes for Si, and its vacancy, at the perfect 60° dislocation (glide set) in Si, by defect", "Au in place of Si at the dislocations of Si, by dislocation", "Substitutional Au at the perfect 60° dislocation (glide set) in diamond-cubic elements, by host"], "definition": "The defect's energy in the perfect crystal less that at its best place found at the core, each over the same cell without it, so that a positive value means attraction. The defect is defined by the atoms added and removed, and may take any shape. The main value has the Fermi level at the middle of each method's own gap, and on each side the charge that HSE06 makes stable there, among those found. The cores' own bands keep their filling.", "cell": "A periodic cell of 576 atoms, 15.4 Å long along the line, has two straight dislocations of opposite sign. Each lies 18 Å from the nearest other, and the cell was strained to cancel its mean stress, except along the line. They were begun undissociated, and the cell is too small for widely split partials. One dislocation takes the defect.", "method": "Plane-wave PAW DFT in our DFT code, at 0 K, with no vibrations or spin–orbit coupling. Every run has a cutoff of 330 eV (the middle of its fade, and below the program's default for many elements) and Gaussian smearing of 0.01 eV. r²SCAN relaxed the structures, at its own lattice. The values in HSE06 and a dielectric-dependent r²SCAN hybrid (8.5% exact exchange, which is 1/ε∞ in r²SCAN) are single points on those. Each supercell's energy follows our DFT code's search for lower electronic states, magnetic ones included. The reference is a perfect supercell of 576 atoms with the same length along the line. Forces are under 0.02 eV/Å, at the k-point (¼, ¼, ¼). Charged cells have Kumagai and Oba's correction, with r²SCAN's static permittivity (a mean of 11.7), and the two cells are aligned by the potential at the atoms farthest from the cores. A charge counts only where our own test finds its carriers bound to the defect, and not spread through the cell or along a core. A carrier that only a hybrid's own relaxation would trap is missed.", "search": "At the core the learned potential PET-MAD made 79 relaxations, from unlike sites and from random leaps. At each charge of the main search another learned potential relaxed 59 starts. DFT relaxed 17 structures: the lowest of those and some sites picked for their strain or bonding, and at other charges its own lowest and some with a bond opened. The perfect crystal was searched likewise, with 11 in DFT.", "known_errors": "This kind of calculation missed its small check against measurements. In Si, r²SCAN binds neutral O 44% and neutral B 90% more strongly than measured, and neutral Au 53% more weakly, though measurements average over sites. A weaker check of sites, mostly against images of nitride alloys, passed with 9 of 10: in eight cases in GaN, AlN and diamond (four from one experiment) r²SCAN puts the solute on the observed side of the core, as its size alone would, and in GaN it picks the dislocation that gathers more Al, but not the one that gathers more Mg. Binding energies in other hosts, and the charge levels, are unchecked. In 15 repeats, a cell with 1.8 times the atoms changed r²SCAN's binding by 0.025 eV (3%) on average, and by up to 0.08 eV (20%) for a charged dopant in GaAs. In 5, a longer line changed it by 0.016 eV (1%) on average. In 29 random cases, two searches from different seeds, one twice as wide and neither with exchanges of atoms, gave main values within 0.05 eV in 25. For a vacancy and an interstitial in SiC they differed by 0.6 and 0.7 eV (19 and 66%). In 6 cases the energy at some charge differed by over 0.1 eV, so the other charges and the levels are less sure. On 67 bindings in 14 semiconductors, r²SCAN in VASP differed by 0.024 eV (2%) on average, and at most by 0.18 eV (43%), for Cu in InP. That leaves out five in which VASP ended in another spin state, and those in which it gave no value. In 58 tests of r²SCAN, PBEsol and RPBE on small cells, these settings gave forces within 0.5% of those at 600 eV with the default cores.", "doubts": ["Some of these results are doubtful; see the notes after them."], "charge": {"at_the_core": 0, "in_the_perfect_crystal": 0}, "binding_energy_eV": {"r²SCAN": 1.59, "HSE06": 1.74, "dielectric-dependent r²SCAN hybrid": 1.65}, "agreement": "All find attraction. They span 0.15 eV, or 9% of their mean size.", "by_charge": {"+3": {"r²SCAN at the core": "leaves holes in a band", "r²SCAN in the perfect crystal": "4 Si at 2.43–2.44 Å, 0.0 μB, and metastable, as freeing carriers to a band gains 0.34 eV"}, "+2": {"r²SCAN at the core": "not calculated", "r²SCAN in the perfect crystal": "4 Si at 2.43–2.44 Å, 1.0 μB, and metastable, as freeing carriers to a band gains 0.12 eV"}, "+1": {"r²SCAN at the core": "4 Si at 2.40–2.46 Å, 0.0 μB", "r²SCAN in the perfect crystal": "4 Si at 2.42 Å, 0.0 μB", "binding_eV": {"r²SCAN": 1.78, "HSE06": 2.03}}, "0": {"r²SCAN at the core": "4 Si at 2.39–2.45 Å, 1.0 μB", "r²SCAN in the perfect crystal": "4 Si at 2.42 Å, 3.0 μB", "binding_eV": {"r²SCAN": 1.59, "HSE06": 1.74}}, "−1": {"r²SCAN at the core": "4 Si at 2.36–2.48 Å, 0.0 μB", "r²SCAN in the perfect crystal": "4 Si at 2.39 Å, 0.0 μB", "binding_eV": {"r²SCAN": 1.44, "HSE06": 1.51}}, "−2": {"r²SCAN at the core": "not calculated", "r²SCAN in the perfect crystal": "4 Si at 2.37 Å, 1.0 μB, and metastable, as freeing carriers to a band gains 0.17 eV"}}, "charge_levels": {"about": "Transitions between the charges that count, in eV above the perfect crystal's valence edge, so with no shallow, hydrogen-like ones. HSE06 has only the charges that r²SCAN makes stable in or near its gap, at the core or in the crystal. The core's are given only within the window in which the clean core stays neutral, as judged by the clean array's bands and by opening a bond to trap two carriers.", "r²SCAN": {"crystal's_gap": 0.77, "in_the_perfect_crystal": {"+1/0": 0.14, "0/−1": 0.5}, "window": [0.21, 0.34], "at_the_core": "none found", "binding_eV_with_the_Fermi_level_at_the_window's_ends": [1.71, 1.59]}, "HSE06": {"crystal's_gap": 1.15, "in_the_perfect_crystal": {"+1/0": 0.26, "0/−1": 0.67}, "window": [0.23, 0.73], "at_the_core": {"+1/0": 0.55}, "binding_eV_with_the_Fermi_level_at_the_window's_ends": [2.03, 1.68]}}, "by_place": {"about": "r²SCAN's binding at each unlike place that it relaxed, with the charge −1 there and in the perfect crystal. It leaves out 3 where the defect didn't hold that charge or the other dislocation changed, which may be lower.", "columns": ["x from the core's middle (Å)", "y", "the clean site's volume (% over the crystal's)", "nearest atoms", "binding (eV)"], "rows": [[-0.5, 0.4, 2.6, "4 Si at 2.36–2.48 Å", 1.44], [1.5, 0.3, 8.5, "4 Si at 2.38–2.44 Å", 1.34], [-0.4, -3.7, 15.1, "4 Si at 2.42–2.48 Å", 1.13], [-9.8, 8.7, 0.2, "4 Si at 2.39 Å", 0.14, "between the dislocations"]]}, "structures_in_r²SCAN": {"about": "Of the main states. Atoms are given in Å from the guest, with z along the line, and at the core y normal to {111}. The crystal's nearest neighbours are 2.36 Å apart. A Löwdin charge depends on its basis, and suits only a comparison of the two places.", "clean_core": {"period_ang": 7.7, "in_7.70_ang_of_line": {"rings_of_3_4_5_or_7_atoms": {"5": 5, "7": 6}, "atoms_without_their_four_usual_neighbours": {}}, "shortest_and_longest_bonds_ang": {"Si–Si": [2.28, 2.54]}, "least_and_greatest_bond_angle_deg": [91, 138]}, "at_the_core": {"ang_from_the_core's_middle": 2.7, "side": "the extra half-plane's (compressed)", "clean_site's_Voronoi_volume_percent_over_the_crystal's": -0.3, "clean_site's_neighbours": {"Si": 4}, "electron's_potential_energy_at_the_clean_site_over_the_far_atoms'_eV": 0.26, "nearest_atoms": "4 Si at 2.39–2.45 Å", "ang_off_its_site": 0.14, "host_atoms_that_moved_over_0.3_bonds": 0, "Lowdin_charge_e": 0.68, "moment_added_to_the_cell_muB": 1.0, "guest's_Hirshfeld_moment_muB": 0.14, "atoms": ["Au 0.00 0.00 0.00", "Si -1.13 0.87 1.91", "Si 2.11 0.84 -0.75", "Si -0.83 1.03 -2.00", "Si 0.47 -2.00 1.34", "Si 3.06 0.08 1.22", "Si -2.91 -0.02 -1.82", "Si -1.35 -3.14 0.44", "Si 2.72 -2.23 0.95", "Si -3.16 -0.13 2.02", "Si -2.48 -2.34 -1.57", "Si -1.11 3.17 1.72", "Si -0.01 0.24 3.80", "Si 2.14 3.15 -0.51", "Si 2.12 0.95 3.24", "Si 0.05 0.34 -4.02", "Si -1.08 3.30 -2.12", "Si 3.18 0.05 -2.67", "Si -4.15 0.72 0.04"]}, "in_the_perfect_crystal": {"nearest_atoms": "4 Si at 2.42 Å", "ang_off_its_site": 0.0, "host_atoms_that_moved_over_0.3_bonds": 0, "Lowdin_charge_e": 0.69, "moment_added_to_the_cell_muB": 3.0, "guest's_Hirshfeld_moment_muB": 0.56, "relaxation_volume_from_the_cell's_pressure_ang3": 3.2, "atoms": ["Au 0.00 0.00 0.00", "Si 1.14 -0.81 1.97", "Si 0.00 2.42 0.00", "Si 1.14 -0.81 -1.98", "Si -2.28 -0.81 0.00", "Si 0.00 0.00 3.85", "Si 0.00 0.00 -3.86", "Si -1.11 3.15 1.93", "Si 2.23 3.15 0.00", "Si -3.34 0.00 1.93", "Si 3.34 0.00 -1.93", "Si 3.34 0.00 1.93", "Si -2.23 -3.15 0.00", "Si 1.12 -3.15 1.93", "Si -1.11 3.15 -1.93", "Si -3.34 0.00 -1.93", "Si 1.12 -3.15 -1.93"]}}, "notes_on_the_results": {"doubts": ["In r²SCAN the clean cell would itself take up charge at that Fermi level, so the neutral line isn't the true reference there."]}, "run_times": ["r²SCAN relaxation of the host alone in the dipole's cell, with a search for lower electronic states, in our DFT code (576 atoms): 521 s on 32 vCPUs (Intel Xeon).", "a search of a defect's sites and shapes, with the learned potential PET-MAD, 2 runs (576 atoms): 183 to 275 s each on 16 vCPUs (AMD EPYC).", "r²SCAN relaxation of the defect in the dipole's cell, with a search for lower electronic states, in our DFT code, 17 runs (576 atoms): 34 to 188 s each on one H100.", "relaxations with a learned potential, and not DFT, 10 runs (576 atoms): 6 to 19 s each on one shared H100.", "HSE06 single point of the defect in the dipole's cell, with a search for lower electronic states, in our DFT code, 3 runs (576 atoms): 53 to 60 s each on one H100.", "HSE06 single point of the host alone in the dipole's cell, with a search for lower electronic states, in our DFT code (576 atoms): 46 s on one H200.", "r²SCAN relaxation of carriers that the clean core traps, in the dipole's cell, with a search for lower electronic states, in our DFT code, 2 runs (576 atoms): 480 to 506 s each on 32 vCPUs (AMD EPYC).", "dielectric-dependent r²SCAN hybrid single point of the defect in the dipole's cell, with a search for lower electronic states, in our DFT code (576 atoms): 76 s on one H100.", "dielectric-dependent r²SCAN hybrid single point of the host alone in the dipole's cell, with a search for lower electronic states, in our DFT code (576 atoms): 60 s on one H200.", "r²SCAN relaxation of the host alone in the perfect supercell, with a search for lower electronic states, in our DFT code (576 atoms): 321 s on 32 vCPUs (AMD EPYC).", "r²SCAN relaxation of the defect in the perfect supercell, with a search for lower electronic states, in our DFT code, 9 runs (576 atoms): 715 to 1,424 s each on 32 vCPUs (AMD EPYC).", "r²SCAN relaxation of the defect in the perfect supercell, with a search for lower electronic states, in our DFT code, 2 runs (576 atoms): 53 to 56 s each on one H100.", "HSE06 single point of the defect in the perfect supercell, with a search for lower electronic states, in our DFT code, 3 runs (576 atoms): 54 to 78 s each on one H100.", "HSE06 single point of the host alone in the perfect supercell, with a search for lower electronic states, in our DFT code (576 atoms): 47 s on one H100.", "HSE06 single point of the defect in the perfect supercell, with a search for lower electronic states, in our DFT code, 3 runs (576 atoms): 53 to 64 s each on one H200.", "dielectric-dependent r²SCAN hybrid single point of the defect in the perfect supercell, with a search for lower electronic states, in our DFT code (576 atoms): 96 s on one H200.", "dielectric-dependent r²SCAN hybrid single point of the host alone in the perfect supercell, with a search for lower electronic states, in our DFT code (576 atoms): 56 s on one H200."]}